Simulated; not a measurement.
{"formula": "Cs3Cu20Te13", "space_group": "Fm-3", "property": "relaxed structure and formation energy", "method": {"name": "r²SCAN", "program": "dft", "known_error": "On compounds other than oxides and halides in our tests, it missed measured formation enthalpies by 0.06 eV per atom and volumes by 1.6% on average. Its competing phases and elements may have used any of our builds. Put on one zero, their energies agreed within 0.13 meV per atom in nine of ten, but about one magnetic run in fifty ended in another state."}, "notes": ["A learned potential took the relaxation's first steps, and DFT finished it. No distortion of lower symmetry was looked for, except any that an order of spins or orbitals brings, so the crystal may be unstable against one.", "The values with spin–orbit coupling rest on a further run, with no atom moved. All the others leave it out.", "The hull is built from a list of measured and predicted phases of these elements, in the same method. Most of those were relaxed by a learned potential and then loosely by DFT, which in a few left the potential's cell as it was.", "In our tests the cohesive energies of 22 transition metals missed by 0.4 eV per atom on average, and a compound carries its elements' errors in proportion.", "The states at the Fermi level are averaged over about 0.1 eV.", "A label such as Cs1 counts that element's sites, in the structure's order.", "The formation energy is relative to bcc Cs, fcc Cu and trigonal Te.", "Our list of phases has no other structure of this formula, so none was compared."], "structure": {"cell": {"a": 14.827}, "sites": [["Cs", "4a", 0, 0, 0], ["Cs", "8c", 0.25, 0.25, 0.25], ["Cu", "32f", 0.3955, 0.3955, 0.3955], ["Cu", "48h", 0, 0.1263, 0.2576], ["Te", "4b", 0.5, 0.5, 0.5], ["Te", "48h", 0, 0.2439, 0.124]], "relaxed_in": "r²SCAN", "before_relaxation": {"source": "a measured one from the Crystallography Open Database", "space_group": "Fm-3", "cell": {"a": 14.756}, "sites": [["Cs", "4a", 0, 0, 0], ["Cs", "8c", 0.25, 0.25, 0.25], ["Cu", "32f", 0.3969, 0.3969, 0.3969], ["Cu", "48h", 0, 0.1262, 0.253], ["Te", "4b", 0.5, 0.5, 0.5], ["Te", "48h", 0, 0.2455, 0.1247]]}}, "values": {"formation_energy_eV_per_atom": -0.254, "energy_above_hull_meV_per_atom": 13, "cohesive_energy_eV_per_atom": 3.29, "band_gap_eV": 0.0, "states_at_fermi_level_per_eV_per_atom": 0.23, "unenhanced_sommerfeld_coefficient_mJ_per_K2_per_mol_of_atoms": 0.55, "density_g_per_cm3": 6.78, "volume_Å3_per_atom": 22.64, "magnetic_order": "none", "formation_energy_with_spin_orbit_eV_per_atom": -0.248, "band_gap_with_spin_orbit_eV": 0.0, "states_at_fermi_level_with_spin_orbit_per_eV_per_atom": 0.21, "dimensions_of_bonding": 3, "is_polar": false, "nearest_neighbours_Å": {"Cu–Cu": 2.59, "Cu–Te": 2.6, "Cs–Cu": 3.74, "Cs–Te": 4.06}, "neighbours": {"Cs1": "12 Te at 4.06 Å [CsTe₁₂ icosahedron]", "Cs2": "16 Cu (4 at 3.74 and 12 at 4.14 Å) and 12 Te at 4.15 Å", "Cu1": "6 Cu (3 at 2.59 and 3 at 3.10 Å), 4 Te (1 at 2.68 and 3 at 2.75 Å) and 1 Cs at 3.74 Å", "Cu2": "2 Cu at 2.59 Å, 4 Te (1 at 2.60, 2 at 2.63 and 1 at 2.64 Å) and 3 Cs (2 at 4.14 and 1 at 4.25 Å) [2 more Cu at 3.67 to 3.75 Å]", "Te1": "8 Cu at 2.68 Å", "Te2": "6 Cu at 2.60 to 2.75 Å and 3 Cs (1 at 4.06 and 2 at 4.15 Å)"}, "lowest_mixture_of_other_formulas": [{"formula": "CsCu3Te3", "space_group": "Pm-3n", "share_of_atoms": 0.583, "formation_energy_eV_per_atom": -0.417, "structure_is_from": "Alexandria"}, {"formula": "Cu7Te4", "space_group": "P-3m1", "share_of_atoms": 0.306, "formation_energy_eV_per_atom": -0.081, "structure_is_from": "OQMD"}, {"formula": "Cu", "share_of_atoms": 0.111}], "energy_above_that_mixture_meV_per_atom": 13}, "measured": ["Measured at an unlisted temperature: a = 14.756 Å (Huai et al., Inorganic Chemistry, 2014; COD 4338417). The relaxed volume is 1.4% larger. In the measured cell, the relaxed fractional coordinates put every atom within 0.07 Å of its measured place.", "Measured: volume 22.31 Å³/atom (293 K, diffraction)."], "notes_on_the_results": {"notes": ["Through its 4 Te, Cu1 shares edges with 6 Cu, and corners with 10 Cu (Cu–Te–Cu 105 to 180°). Through its 4 Te, Cu2 shares edges with 4 Cu, and corners with 12 Cu (Cu–Te–Cu 105 to 128°). That count leaves out Cs.", "The relaxed crystal is itself among the listed phases, one from the Materials Project, and the Materials Project or the COD lists a sample in its space group.", "No lower state came from starting with parallel spins.", "Its Fermi level lies about 0.5 eV below a gap of about 0.8 eV, with 3 holes between them for every 36 atoms."]}, "run_times": {"relaxation_and_ground_state": ["The learned potential PET-MAD, first guess at the structure, which DFT may not use (36 atoms): 10 s on 4 vCPUs (AMD EPYC).", "r²SCAN single point (36 atoms, 16 k-points, spin-polarised): 42 s on 4 vCPUs (Intel Xeon).", "r²SCAN single point, 4 runs (36 atoms): from 6 s (4×4×4 k-mesh, light settings) to 25 s (4×4×4 k-mesh, spin-polarised, light settings) on 16 vCPUs, summing to 72 s.", "r²SCAN relaxation (36 atoms, 4×4×4 k-mesh, 4 steps): 42 s on 16 vCPUs (AMD EPYC).", "r²SCAN single point with band energies (36 atoms, 4×4×4 k-mesh, bands at 33 k-points): 44 s on 16 vCPUs (Intel Xeon).", "r²SCAN single point with density of states (36 atoms, 3×3×3 k-mesh, 6×6×6 k-mesh for the density of states): 43 s on 16 vCPUs (Intel Xeon).", "r²SCAN+SOC single point with density of states (36 atoms, 3×3×3 k-mesh, 6×6×6 k-mesh for the density of states): 1.8 min on 16 vCPUs (Intel Xeon).", "Together these used 86 vCPU-minutes."]}}